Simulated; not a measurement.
{"formula": "Ca2BiInO6", "space_group": "R-3", "property": "elastic stiffness", "method": {"name": "r²SCAN, from the stresses under strains of about 1% with the atoms relaxed, at 0 K", "program": "dft", "known_error": "In our tests of r²SCAN on semiconductors and insulators without moments, the bulk modulus was typically 6% from the measured one (167 crystals), and the shear modulus 4%, mostly too high (57)."}, "notes": ["The constants are the independent ones, in Voigt's notation, with x along a and y in the plane of a and b.", "The first three moduli are a polycrystal's, as Hill's means of Reuss's and Voigt's bounds, and they give the sound speeds and the Debye temperature. The hydrostatic bulk modulus is a single crystal's, in the limit of zero pressure. The minimum conductivity is Cahill's estimate of what vibrations alone would carry in the same solid fully disordered, at high temperature, and isn't the crystal's.", "An elastically stable crystal can still have unstable vibrations.", "The values leave out spin–orbit coupling.", "The remaining notes are on the crystal's structure and ground state.", "The gap of an oxide of Zn, Cd, In or tetravalent Sn in r²SCAN is often half the real one."], "values": {"bulk_modulus_GPa": 124, "shear_modulus_GPa": 59.3, "young_modulus_GPa": 153, "poisson_ratio": 0.29, "elastically_stable": true, "elastic_constants_GPa": {"C11": 241, "C12": 118, "C13": 75.6, "C33": 147, "C44": 59.6, "C14": -2.7, "C15": -1.6}, "density_g_per_cm3": 6.1, "hydrostatic_bulk_modulus_GPa": 118, "bulk_modulus_bounds_GPa": [118, 130], "shear_modulus_bounds_GPa": [58.6, 60.0], "universal_anisotropy_index": 0.22, "bulk_over_shear_modulus": 2.09, "young_moduli_along_x_y_z_GPa": [170, 170, 115], "linear_compressibilities_along_x_y_z_per_TPa": [1.73, 1.73, 5.02], "longitudinal_sound_speed_km_per_s": 5.77, "transverse_sound_speed_km_per_s": 3.12, "mean_sound_speed_km_per_s": 3.48, "debye_temperature_K": 434, "minimum_lattice_thermal_conductivity_W_per_m_K": 1.2}, "structure": {"cell": {"a": 5.766, "c": 14.188}, "sites": [["Ca", "6c", 0, 0, 0.2281], ["Bi", "3a", 0, 0, 0], ["In", "3b", 0, 0, 0.5], ["O", "18f", 0.0183, 0.4055, 0.7549]], "relaxed_in": "r²SCAN", "starting_structure": "a calculated one, made by putting other elements into a structure from the Materials Project or the Crystallography Open Database and relaxing it with the learned potential PET-OMat"}, "ground_state": {"method": "r²SCAN", "program": "dft", "energy_above_hull_meV_per_atom": 43, "magnetic_order": "none"}, "notes_on_the_results": {"notes": ["The remaining notes are on the crystal's structure and ground state.", "The crystal lies 43 meV per atom above another structure of this formula, one from Alexandria in space group P2_1/c."]}, "run_times": {"this_property": ["r²SCAN relaxation in a fixed cell for the elastic constants, 4 runs (10 atoms, 5×5×5 k-mesh): from 9 s to 10 s (both of those: 4 steps) on 16 vCPUs (AMD EPYC), summing to 37 s.", "r²SCAN relaxation in a fixed cell for the elastic constants (10 atoms, 5×5×5 k-mesh, 1 step): 9 s on 4 vCPUs (AMD EPYC).", "Together these used 10 vCPU-minutes."]}}